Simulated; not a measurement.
{"formula": "HfPdIn", "space_group": "P-62c", "property": "optical response and colour of a metal", "method": {"name": "r²SCAN", "program": "dft", "known_error": "In our tests on 21 metals, its reflectance near 633 nm missed the measured one by 4 percentage points in the median, but by 19 to 28 in copper, TiN and AuAl₂, and in an earlier test by 38 in VN."}, "notes": ["The spectrum is that of independent particles, without local fields or spin–orbit coupling. The free electrons' damping isn't calculated, but taken as 0.1 eV. The transitions between bands are smeared by 0.1 eV, and their lifetimes, which would smooth peaks and dips, are left out.", "A reflectance is a flat surface's at normal incidence, and the colour is that of its mirror reflection in daylight. They and ε are means over polarisations. The film is free-standing and has that mean ε, and the sunlight is AM1.5G. The sphere is far smaller than the wavelength, and a value for a range is a mean over photon energy. The dip is the lowest clear local minimum from 390 to 750 nm, and its place is only rough.", "The lowest plasmon is taken as the first energy at which ε₁ rises through zero with an ε₂ under 2, or under 5 if that zero is sharp. The strongest peak of energy loss can lie far higher. Over 8 eV ε₁ often grazes zero, so the plasmon can be many eV wide, and another zero could have counted. Its energy hasn't been tested against measurement."], "structure": {"cell": {"a": 7.467, "c": 7.095}, "sites": [["Hf", "6h", 0.0191, 0.4096, 0.25], ["Pd", "2b", 0, 0, 0.25], ["Pd", "4f", "1/3", "2/3", 0.5355], ["In", "6g", 0.73, 0, 0]], "relaxed_in": "r²SCAN", "starting_structure": "a guess, made by putting other elements into another crystal's structure, and relaxing or resizing it with learned potentials"}, "values": {"unscreened_plasma_energy_of_free_electrons_eV": 1.52, "least_unscreened_plasma_energy_over_polarisations_eV": 0.95, "polarisation_of_plasmon_and_onset": "along c", "lowest_plasmon_eV": 12.6, "interband_onset_eV": null, "reflectance_percent": {"450 nm": 49, "550 nm": 57, "633 nm": 53, "650 nm": 53}, "permittivity_at_633_nm": {"ε1": 7.3, "ε2": 24}, "dip_in_reflectance": {"wavelength_nm": 630, "reflectance_percent": 53}, "interband_ε2": {"0.5 eV": 36, "0.75 eV": 29, "1 eV": 29, "1.25 eV": 26, "1.5 eV": 29, "2 eV": 24, "3 eV": 14, "5 eV": 10}, "colour_CIELAB": {"L*": 79, "a*": -4, "b*": 5, "C*": 6}, "sunlight_absorbed_by_an_opaque_piece_percent": 46, "daylight_through_a_10_nm_film_percent": 18, "width_of_hyperbolic_range_eV": 0.0, "absorption_of_a_small_sphere_in_water_um2_per_um3": {"400 to 700 nm": 13, "700 to 1350 nm": 3.5}, "mean_interband_ε2_from_800_to_2500_nm": 29}, "ground_state": {"method": "r²SCAN", "program": "dft", "energy_above_hull_meV_per_atom": 0, "magnetic_order": "none"}, "notes_on_the_results": {"notes": ["The free electrons' plasma energy is 1.52 eV (1.0 across c and 2.3 along c). The plasmon is given for light polarised along c, where the crystal conducts best. That polarisation's ε₁ first rises through zero at 0.71 eV, but with an ε₂ of 28 that is too damped to count as a plasmon. The lowest zero that is sharp, or has little loss, is the plasmon at 12.60 eV.", "Up to 8 eV, the mean ε₂ of the transitions between bands has a local peak of 33 at 1.6 eV. For light polarised along c, the ε₂ of the transitions between bands is already over 1 at 0.3 eV, the lowest energy that is looked at, so no onset is given. A clear window, in which it stays under 1 just above the plasmon, is looked for only where the plasmon lies under 5 eV.", "At 633 nm, depending on the polarisation, it reflects 54% across c and 51% along c, a contrast of 3 points.", "The absorption of a small sphere of it in water has no strong, clear peak between 0.5 and 5 eV, but rises to 50 μm² per μm³ by 5 eV. The sphere's plasmon needs ε₁ near −3.5 and a small ε₂.", "From 2.22 eV to 2.75 eV, ε₁ is negative for one polarisation and positive for another, and that is the widest of several such stretches. But to count as hyperbolic it has to be larger in size than ε₂ in both, and no such range is 0.05 eV wide. Within that stretch it comes nearest at 2.36 eV, where ε is −2.9 + 23i across c and 3.7 + 19i along c."]}, "run_times": {"this_property": ["r²SCAN single point with independent-particle optics (18 atoms, 6×6×6 k-mesh, 331 bands, k·p interpolation between the k-points): 11 min on 4 vCPUs (Intel Xeon)."]}}